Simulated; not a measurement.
{"formula": "MgIr4Zn2Ge", "space_group": "P4/mmm", "property": "orbital make-up of the electronic states", "method": {"name": "r²SCAN, with Löwdin's projections of the states", "program": "our DFT code", "known_error": "In our tests on 61 crystals, our DFT code and VASP agreed within 0.05 eV on a centre and 1 point on a share nine times in ten, but another choice of orbitals often changes a share by 10 to 60% of itself, and typically moves a centre by 0.1 eV, or by 0.3 for an early metal's d and 0.7 for a metal's p."}, "notes": ["Our DFT code projects the states on free atoms' orbitals, made orthogonal by Löwdin's method, and our own script averages over energy, so counts and shares are approximate.", "A shell's centre is the mean energy of the middle 80% of its filled states, over all its element's atoms, and its marks are the means around their 10% and 90% points. Its count includes its share of the bonds, so a formally empty shell has one too.", "In our tests against measurement (in arXiv:1505.05245 and arXiv:2007.11150), r²SCAN put the d states of Zn and Cd 1.6 to 3.2 eV too high.", "Energies are from the Fermi level, and states are counted down to −12 eV, or −17 for Zn 3d, Ge 4s and Ge 4p. A shell may have gaps between its marks, so its centre is a mean and needn't be a level. Weight in a distant band can pull a mark far out, and the centre too.", "Densities of states are of both spins, and are converged to about 5%, except beside narrow peaks and in dips. Those at the Fermi level are averaged over about 0.1 eV, so beside a steep edge they take in its tail.", "The rest of the states lies in shells that aren't named, such as most elements' outer s, or in no orbital, as between the atoms. Most metals' empty p shells aren't projected on, so their neighbours' counts and shares take in part of that weight.", "These states are calculated without spin–orbit coupling, which would split Ir 5d."], "structure": {"cell": {"a": 4.269, "c": 6.068}, "sites": [["Mg", "1a", 0, 0, 0], ["Ir", "4i", 0, 0.5, 0.26], ["Zn", "1b", 0, 0, 0.5], ["Zn", "1c", 0.5, 0.5, 0], ["Ge", "1d", 0.5, 0.5, 0.5]], "relaxed_in": "r²SCAN", "starting_structure": "a calculated one from the Open Quantum Materials Database"}, "values": {"filled_shells": {"Ir 5d": {"electrons_per_atom": 8.4, "centre_eV": -2.66, "lower_mark_eV": -5.6, "upper_mark_eV": -0.8}, "Zn 3d": {"electrons_per_atom": 10.0, "centre_eV": -7.08, "lower_mark_eV": -7.4, "upper_mark_eV": -5.8}, "Ge 4s": {"electrons_per_atom": 1.4, "centre_eV": -10.15, "lower_mark_eV": -11.7, "upper_mark_eV": -4.7}, "Ge 4p": {"electrons_per_atom": 3.0, "centre_eV": -5.18, "lower_mark_eV": -8.0, "upper_mark_eV": -1.7}}, "states_at_the_fermi_level_per_eV_per_atom": 0.22, "mean_states_per_eV_per_atom_in_ranges_from_the_fermi_level": {"−1.5 to 0 eV": 0.91, "−0.3 to 0 eV": 0.28, "0 to 0.3 eV": 0.21, "0 to 1.5 eV": 0.23}, "shares_at_the_fermi_level_percent": {"Ir 5d": 66, "Ge 4p": 8, "Zn 3d": 2, "Ge 4s": 1, "the rest": 23}, "states_at_the_fermi_level_per_eV_per_atom_of_its_element": {"Ir 5d": 0.3, "Zn 3d": 0.016, "Ge 4s": 0.016, "Ge 4p": 0.14}}, "ground_state": {"method": "r²SCAN", "program": "our DFT code", "energy_above_hull_meV_per_atom": 5, "magnetic_order": "none"}, "notes_on_the_results": {"notes": ["Within 1.5 eV of the Fermi level the density of states, per eV and atom and averaged over about 0.1 eV, is highest (1.48) at −1.35 eV. It stays above half of that from −2.88 to −0.48 eV, which reaches beyond those 1.5 eV. Within 1.5 eV of the Fermi level it is lowest (0.14) at +0.90 eV."]}, "run_times": {"this_property": ["Our DFT code, r²SCAN single point with density of states (8 atoms, 384 k-points, 2,475-point k-mesh for the density of states): 35 s on 4 vCPUs (AMD EPYC)."]}}